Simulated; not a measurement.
{"formula": "Dy2Ru2O7", "space_group": "Fd-3m", "property": "magnetic ground state among collinear orders", "method": {"name": "r²SCAN", "program": "our DFT code", "known_error": "On insulators without a U in our tests, it told rightly whether a magnet has a net moment or is an antiferromagnet in 124 of 135, missed measured ordered moments by 0.4 μB on average, and gave an order to 9 of 22 that really have none. Its competing phases and elements may have used one too. Put on one zero, their energies agreed within 0.13 meV per atom in nine of ten, but about one magnetic run in fifty ended in another state."}, "notes": ["The moments are spins alone, and a site's is that within a sphere whose radius is about 0.4 of its atom's shortest bond. That holds only a third to three quarters of a 4d or 5d ion's spin.", "A label such as O2 counts that element's sites, in the structure's order.", "Dy is calculated as trivalent, with its 4f electrons held in the core, so their moment and levels are left out. Its PAW file is pslibrary's, regenerated with an added f projector that was set by agreement with VASP."], "caution": "Some of these results are doubtful; see the notes after them.", "structure": {"origin_choice": 2, "cell": {"a": 10.139}, "sites": [["Dy", "16c", 0, 0, 0], ["Ru", "16d", 0.5, 0.5, 0.5], ["O", "8a", 0.125, 0.125, 0.125], ["O", "48f", 0.4134, 0.125, 0.125]], "relaxed_in": "r²SCAN", "starting_structure": "a calculated one from the Materials Project"}, "values": {"magnetic_order_without_4f_moments": "antiferromagnetic", "kind_of_order_is_decided_in_this_method": false, "net_moment_without_4f_moments_μB_per_formula_unit": 0.0, "site_moments_without_4f_moments_μB": {"Ru": [1.17, -1.17], "O2": [0.08, -0.08, 0.0]}, "list_of_orders": [{"order": "spins opposed in 2/3 of the Ru–Ru pairs at 3.59 Å and 2/3 at 6.21 Å", "energy_meV_per_magnetic_atom": -73}, {"order": "the ground state's order (spins opposed in 2/3 of the Ru–Ru pairs at 3.59 Å and 1/3 at 6.21 Å)", "energy_meV_per_magnetic_atom": -72}, {"order": "spins opposed in half of the Ru–Ru pairs at 3.59 Å and half at 6.21 Å", "energy_meV_per_magnetic_atom": -55}, {"order": "spins opposed in 1/3 of the Ru–Ru pairs at 3.59 Å and 2/3 at 6.21 Å", "energy_meV_per_magnetic_atom": -37}, {"order": "parallel spins", "energy_meV_per_magnetic_atom": 0}]}, "ground_state": {"method": "r²SCAN", "program": "our DFT code", "energy_above_hull_meV_per_atom": 0}, "notes_on_the_results": {"notes": ["By their coarse meshes of k-points, the list's energies can be several meV off.", "The magnetic order is undecided, since the states that were compared may fill their orbitals differently. The values are for the one that ends lowest. Spins are opposed in 2/3 of the Ru–Ru pairs at 3.58 Å.", "This is the lowest state found from six collinear starts. The list's distances and energies, per Ru, are from rougher runs with fewer k-points, on the structure relaxed from parallel spins. With the two compared states relaxed and with the full k-points, this state lies 78 meV per Ru below parallel spins. The order that is lowest in the list has no final run to set against this one, so the pattern of the opposed spins is in doubt. The list leaves out the state without moments, which lies at +369.", "This order drops a symmetry axis through the Ru ions, whose partly filled d level can then take a filling of its orbitals that parallel spins may have missed. So its difference from parallel spins may not be a coupling of the spins, and the order is in doubt.", "In its magnetic order, a distortion shifts atoms by up to 0.02 Å, which is averaged out in the structure that is given.", "Without a U, the gap in r²SCAN of a compound with moments on an open d shell can be several times too narrow.", "The ground state leaves out spin–orbit coupling, which is strong on Ru, and can change or remove the moments, and with them the order and any gap."]}}